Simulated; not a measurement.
{"formula": "CaNiPdP2", "space_group": "I-4m2", "property": "electric field gradients and quadrupole couplings", "method": {"name": "r²SCAN", "program": "our DFT code", "known_error": "In our tests on 74 crystals, 83 quadrupole couplings of various elements lay typically 10% from the measured ones, and within 25% four times in five, though small ones can be far off."}, "notes": ["The gradients are for atoms at rest. Vzz is the tensor's principal value of largest size. A coupling is the size of eQVzz/h, for the isotope's tabulated quadrupole moment Q (Stone, IAEA, INDC(NDS)-0833, 2021).", "The gradient at Ni is less sure than the known error says. In our repeats of gradients over 0.3 × 10²¹ V/m² that passed our other checks, our DFT code's and VASP's sizes differed by over a quarter at 17 of 48 sites of Ni and 12 of 44 of Ir, against 4% of all others."], "caution": "Some of these results are doubtful; see the notes after them.", "structure": {"cell": {"a": 4.025, "c": 9.533}, "sites": [["Ca", "2a", 0, 0, 0], ["Ni", "2c", 0, 0.5, 0.25], ["Pd", "2d", 0, 0.5, 0.75], ["P", "4e", 0, 0, 0.3831]], "relaxed_in": "r²SCAN", "starting_structure": "a calculated one from the Open Quantum Materials Database"}, "values": {"sites": {"Ca": {"Vzz_1e21_V_per_m2": -0.55, "asymmetry": 0.0, "Vzz_axis": "along c", "isotope": "43Ca", "quadrupole_coupling_size_MHz": 0.546, "highest_NQR_line_MHz": 0.117}, "Ni": {"Vzz_1e21_V_per_m2": 0.87, "asymmetry": 0.0, "isotope": "61Ni", "quadrupole_coupling_size_MHz": 3.4, "highest_NQR_line_MHz": 1.7}, "Pd": {"Vzz_1e21_V_per_m2": null}, "P": {"Vzz_1e21_V_per_m2": 5.22, "asymmetry": 0.18}}}, "ground_state": {"method": "r²SCAN", "program": "our DFT code", "energy_above_hull_meV_per_atom": 49, "magnetic_order": "none"}, "notes_on_the_results": {"notes": ["In 10²¹ V/m², Vzz comes out as +1.61 (asymmetry 0.00) at Pd. That isn't given as a value, since it's what is left of large parts that cancel, on which our codes have disagreed.", "At Ni and P, a coarser mesh of k-points may change the gradient by up to a quarter, or by 0.04 × 10²¹ V/m² where it is small."]}, "run_times": {"this_property": ["Our DFT code, r²SCAN single point with electric field gradients, 2 runs (5 atoms): 34 s (3,087 k-points) and 47 s (4,800 k-points) on 4 vCPUs (AMD EPYC)."]}}